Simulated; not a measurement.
{"formula": "NbMn2", "space_group": "P6_3/mmc", "property": "relaxed structure and ground state", "method": {"name": "PBE+D3", "program": "dft", "in_general": "The crystal is relaxed with density functional theory in a plane-wave PAW code, using PBE+D3, with spin. That is PBE, a GGA functional, with the D3(BJ) correction for dispersion forces. DFT starts from a learned potential's guess (PET-MAD or PET-OMat) where that lies near the starting structure, and from the starting structure too where the guess goes far. A few collinear magnetic orders are tried wherever a moment survives, and the relaxation keeps the starting symmetry unless such an order lowers it. All this is at 0 K, for perfectly ordered crystals, without zero-point energy, spin–orbit coupling or a Hubbard U."}, "values": {"volume_Å3_per_atom": 12.87, "density_g_per_cm3": 8.72, "formation_energy_eV_per_atom": -0.191, "band_gap_eV": 0.0, "magnetic_order": "antiferromagnetic", "net_spin_moment_μB_per_formula_unit": 0.0, "largest_atomic_spin_moment_μB": 0.73}, "structure": {"cell": {"a": 4.769, "c": 7.838}, "sites": [["Nb", "4f", "1/3", "2/3", 0.0631], ["Mn", "2a", 0, 0, 0], ["Mn", "6h", 0.8286, 0.6572, 0.25]], "relaxed_in": "PBE+D3", "starting_structure": "a calculated one from the Materials Project", "before_relaxation": {"space_group": "P6_3/mmc", "cell": {"a": 5.088, "c": 7.937}, "sites": [["Nb", "4f", "1/3", "2/3", 0.0601], ["Mn", "2a", 0, 0, 0], ["Mn", "6h", 0.8302, 0.6604, 0.25]]}}, "notes_on_the_results": {"notes": ["Relaxed NbMn₂: space group P6_3/mmc, 12 atoms in the primitive cell, 12.87 Å³ per atom, 8.72 g/cm³", "Neighbours: Nb has 12 Mn at 2.80 Å and 4 Nb at 2.93 Å. Mn1 has 6 Mn at 2.42 Å and 6 Nb at 2.80 Å [icosahedron]. Mn2 has 6 Mn (2 at 2.32, 2 at 2.42 and 2 at 2.45 Å) and 6 Nb at 2.80 Å [icosahedron].", "Formation energy: −0.191 eV per atom, from bcc Nb (space group Im-3m) and antiferromagnetic γ-Mn (space group I4/mmm, not its usual form).", "Magnetism: antiferromagnetic, with no net moment. Spins are parallel out to 3.92 Å, and opposed in half of the Mn1–Mn2 pairs at 4.11 Å and in all of the Mn2–Mn2 pairs at 4.13 Å. That leaves out the Mn atoms with smaller moments. The moments within atomic spheres, whose radii are about 0.4 of each atom's shortest bond and so grow with it, are Mn1 ±0.73; Mn2 ±0.56 and ±0.36 μB. DFT often gives a metal weak moments that the real one lacks, so these may not be real.", "This is the lowest state found from 33 collinear starts. On the structure relaxed from parallel spins, rougher runs with fewer k-points give the states these energies in meV per magnetic atom, by the share of Mn2–Mn2 pairs that are opposed: this order (2/3 at 2.32 Å), −2.7; no moments, 0. With each relaxed and with the full k-points, this state lies 4.3 meV per magnetic atom below the state without moments. The atoms that count as magnetic here are 3/4 of the Mn.", "This order strains the crystal by up to 0.3% and shifts atoms by up to 0.01 Å, which is averaged out in the structure above.", "Band gap (PBE+D3): none, so it is a metal. The density of states at the Fermi level, averaged over about 0.1 eV, is 1.32 per eV per atom."]}, "run_times": {"this_calculation": ["PBE+D3 single point, 24 runs (12 atoms): from 7 s (75 k-points, spin-polarised) to 84 s (245 k-points, spin-polarised, light settings) on 4 vCPUs, summing to 15 min.", "PBE+D3 single point, 13 runs (spin-polarised): from 12 s to 67 s (both of those: 12 atoms, 320 k-points, light settings) on 16 vCPUs (AMD EPYC), summing to 6.5 min.", "PBE+D3 relaxation, 8 runs (spin-polarised): from 12 s (12 atoms, 320 k-points, 6 steps) to 47 s (24 atoms, 128 k-points, 9 steps) on 16 vCPUs, summing to 2.9 min.", "PBE+D3 single point, 2 runs (spin-polarised, light settings): 22 s (24 atoms, 160 k-points) and 3.3 min (12 atoms, 245 k-points) on 16 vCPUs (AMD EPYC).", "PBE+D3 single point with band energies (24 atoms, 378 k-points, bands at 158 k-points, spin-polarised): 63 s on 16 vCPUs (Intel Xeon).", "s-dftd3, D3 dispersion energies at several volumes (12 atoms): 1 s on 4 vCPUs (AMD EPYC).", "Together these used 4.7 vCPU-hours."]}}